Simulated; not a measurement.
{"material": "amorphous SiO₂/largely crystalline HfO₂ with an oxide layer of 50% Dy and 50% Li", "family": "dipole layers between amorphous silica and largely crystalline hafnia", "design": {"dopant": "Li", "codopant": "Dy", "share": 50}, "added_cations_1e14_per_cm2": {"Dy": 3.63, "Li": 3.63}, "method": "Learned potentials made this structure. NEP89 quenched the two films, and PET-MAD relaxed them, and then, with every mass set to 25 u, melted the middle of the stack at 5000 K, held it at 3200 K for 4.5 ps, cooled it to 1400 K in 9 ps and then to 100 K, and relaxed it. r²SCAN in our DFT code at 500 eV (PAW, Γ point, dipole correction) then relaxed it for up to 12 steps, towards 0.12 eV/Å. Atoms tagged 0 stayed where the potentials put them, and those tagged 2 moved as one body. The undoped stacks' and crystalline oxides' values were calculated beforehand in our DFT code, with the same PAW files. A threshold shift is the vacuum step of a blank, which is the same stack with a layer of HfO₂, less this stack's. The learned potential is poor for open 4f shells, so it melted Y in place of Dy, and only the DFT relaxation tells the two apart. There Dy is trivalent, with its 4f electrons held in the core, so their levels are left out of the gap.", "check_against_measurements": "This method missed its check: for six elements, differences between mean shifts were 0.32 V off, where 0.25 was allowed and predicting no change gives 0.44. That supports a large change's direction, and not its size. The other quantities are unchecked. Measured with Dy alone, in other stacks: about −0.25 V from a 1 nm cap, of which an unknown share reached the interface (Van Elshocht et al., Journal of Vacuum Science and Technology B 27, 209, 2009). No measured shift was compared for Li.", "limits": "There is no silicon channel, gate metal or fixed charge, and the layer was put at the interface by hand. The potentials have no explicit long-range electrostatics. PET-MAD's energies favour large dipoles more than r²SCAN's do, so it probably exaggerates differences between layers. The slab's free faces can set its gap. The melt's height is fixed by an assumed volume for each oxide, which the added thickness mostly repeats.", "note": "This is one small glass. Its step scatters from glass to glass by 0.6 to 1.2 V, depending on the layer, so only the mean of many is a prediction. A state's shares are as our DFT code divides it among the atoms, and another division would give other shares.", "caution": "Some of these results are doubtful; see the notes after them.", "zero_of_the_shifts": "The blank only adds HfO₂ to HfO₂, which should shift nothing, yet its vacuum step lies 0.26 ± 0.05 V from that of the stack with no layer, for an unknown cause. So the zero of these shifts is unsure by about that much, and those from the blank were mostly more negative than the measured ones.", "threshold_shift_of_all_cells_V": {"mean": -0.614, "standard_error": 0.071, "cells": 128, "mean_from_the_stack_with_no_layer": -0.349}, "r2SCAN": {"vacuum_step_hafnia_less_silica_eV": -1.736, "slab_gap_eV": 3.395, "highest_filled_state_shares": {"O": 0.94, "Si": 0.01, "Hf": 0.04, "Li": 0.0, "Dy": 0.01}, "lowest_empty_state_shares": {"O": 0.4, "Si": 0.0, "Hf": 0.59, "Li": 0.0, "Dy": 0.0}, "threshold_shift_V": 0.367, "largest_force_left_eV_per_angstrom": 0.074, "dopants": {"Dy": {"effective_coordination_number": 4.86, "oxygen_bond_angstrom": 2.266, "share_of_its_oxygens_on_Si": 0.43, "share_of_its_oxygens_on_Hf": 0.71}, "Li": {"effective_coordination_number": 3.02, "oxygen_bond_angstrom": 1.973, "share_of_its_oxygens_on_Si": 0.91, "share_of_its_oxygens_on_Hf": 0.36}}, "Si_O_Si_bridges": 40, "oxygens_on_one_Si": 16, "O_O_bonds": 0}, "structure_from_the_learned_potentials": {"cell_angstrom": [10.5, 10.5, 28.0], "elements": "O O Si O O O O Si Si O O Si O O O Si O O Si Si Si O O Si O O O Si O O Si Si O O O O O Si Si O O O Si Si O O Si O O Si O O O O O O O O O Si O Si Si O O O O Si Si O O Si Hf O O O Hf Hf O O O Hf O Hf O Hf Hf O O Hf Hf O O O O Hf O O O O Hf Hf O Hf Hf O O O O O O O O O Hf Hf Hf Hf O O O O O Hf O O Hf O O O O Hf O O O Hf Hf O O O Hf O O O O Li O O Dy Dy Dy O O Dy O O O Li Li Li", "tags": "1000101110101100011011011111001100111011010100010001010111100101000010001122121211112122222221222112121221121122111212221221111111121222112212211111111111111111", "positions_angstrom": [[7.154, 2.276, 9.66], [0.514, 7.755, 7.811], [7.578, 5.099, 5.85], [5.448, 2.96, 7.204], [6.087, 0.864, 14.027], [6.96, 9.418, 5.632], [8.251, 7.94, 10.71], [10.001, 2.652, 12.147], [3.054, 0.271, 9.396], [1.35, 4.02, 5.265], [3.602, 9.974, 12.592], [0.034, 3.964, 6.25], [1.977, 0.798, 10.47], [1.426, 8.309, 13.07], [3.249, 5.728, 5.496], [6.077, 6.374, 8.103], [7.47, 6.648, 5.276], [9.443, 6.372, 8.94], [5.238, 2.106, 13.297], [3.808, 7.034, 6.26], [7.892, 4.754, 12.284], [9.82, 8.447, 14.728], [5.039, 7.69, 5.431], [7.432, 9.138, 11.372], [1.715, 5.749, 12.576], [7.686, 10.366, 10.34], [4.794, 3.657, 9.559], [5.978, 3.02, 10.554], [6.71, 7.757, 7.536], [0.316, 5.029, 7.441], [7.751, 0.856, 9.102], [4.263, 9.084, 11.466], [4.504, 6.445, 7.634], [2.979, 3.756, 7.337], [7.619, 5.971, 13.295], [0.343, 9.279, 18.554], [8.799, 3.528, 12.893], [4.164, 3.02, 8.161], [8.294, 6.492, 10.027], [10.199, 2.972, 10.614], [4.05, 3.232, 5.013], [1.623, 5.915, 9.549], [5.555, 2.891, 5.598], [0.879, 8.813, 14.523], [9.461, 0.794, 8.444], [3.743, 1.508, 8.569], [9.966, 0.881, 6.914], [4.216, 9.828, 10.032], [0.534, 10.145, 6.602], [2.902, 4.169, 5.745], [2.411, 9.718, 8.341], [6.66, 6.275, 9.61], [6.595, 4.036, 5.085], [5.278, 1.999, 11.648], [0.008, 2.388, 6.638], [7.948, 9.448, 12.837], [5.852, 8.766, 11.679], [6.618, 4.191, 11.434], [3.436, 7.603, 11.438], [0.559, 6.25, 8.452], [9.084, 4.483, 5.684], [3.461, 7.894, 15.438], [1.488, 8.949, 7.255], [5.576, 3.57, 13.804], [8.576, 0.774, 6.104], [6.12, 1.372, 5.422], [6.996, 5.216, 7.385], [7.029, 0.372, 6.358], [2.515, 7.117, 12.756], [2.605, 8.134, 6.369], [6.599, 0.377, 7.983], [6.583, 7.89, 5.912], [1.716, 2.254, 17.108], [4.424, 9.198, 15.353], [6.568, 5.519, 22.979], [1.649, 0.271, 21.173], [4.07, 3.733, 18.908], [2.76, 9.018, 21.455], [8.546, 7.246, 17.178], [9.426, 3.769, 20.975], [6.102, 7.527, 18.276], [8.421, 6.828, 14.914], [7.953, 3.729, 17.483], [9.511, 3.778, 18.86], [4.126, 2.021, 22.943], [1.036, 4.513, 14.309], [0.174, 0.267, 22.56], [4.179, 0.271, 20.979], [9.375, 2.02, 22.934], [2.763, 2.02, 21.464], [8.01, 5.518, 21.451], [9.373, 5.523, 22.93], [6.57, 9.014, 22.98], [2.85, 1.972, 19.324], [1.317, 2.019, 22.987], [5.425, 0.265, 22.564], [4.177, 3.768, 20.98], [8.339, 0.391, 17.14], [7.35, 8.81, 15.394], [6.896, 3.766, 21.172], [4.172, 7.144, 18.687], [5.424, 7.265, 22.558], [3.856, 6.981, 16.715], [5.424, 3.766, 22.565], [8.012, 2.017, 21.457], [8.307, 5.507, 19.379], [3.111, 5.546, 19.37], [1.647, 3.768, 21.174], [5.709, 10.458, 17.525], [1.884, 8.252, 15.663], [9.424, 7.267, 20.968], [6.896, 0.267, 21.17], [0.776, 2.889, 15.591], [2.776, 4.827, 14.942], [6.946, 1.929, 17.702], [0.172, 3.768, 22.563], [4.655, 0.664, 15.56], [2.76, 5.52, 21.457], [1.316, 5.521, 22.981], [9.428, 0.272, 20.972], [8.217, 9.171, 19.236], [4.174, 7.266, 20.973], [6.569, 2.015, 22.984], [4.103, 0.408, 18.815], [8.218, 1.945, 19.377], [0.146, 2.033, 18.383], [9.61, 0.206, 18.862], [3.11, 0.74, 16.982], [3.113, 3.605, 17.207], [3.443, 8.988, 19.161], [5.41, 2.093, 19.012], [0.171, 7.268, 22.555], [5.338, 4.996, 18.055], [1.643, 7.269, 21.163], [4.126, 9.016, 22.93], [8.01, 9.017, 21.449], [7.154, 5.724, 17.696], [3.734, 1.72, 14.019], [6.894, 7.268, 21.162], [1.318, 9.015, 22.98], [7.253, 8.992, 17.352], [9.376, 9.019, 22.925], [4.125, 5.521, 22.935], [0.258, 5.152, 18.416], [8.804, 5.412, 11.112], [6.181, 9.241, 13.817], [6.783, 5.815, 15.774], [9.887, 1.096, 12.594], [4.758, 4.531, 15.534], [10.088, 7.217, 18.789], [8.943, 0.003, 14.31], [3.62, 7.15, 13.992], [0.966, 3.073, 12.842], [1.909, 0.88, 12.753], [0.828, 10.433, 14.497], [10.012, 5.687, 14.934], [5.566, 2.37, 16.314], [3.282, 6.318, 9.999], [0.764, 4.785, 10.914], [0.332, 1.532, 9.776]]}, "structure_after_r2SCAN": {"cell_angstrom": [10.5, 10.5, 28.0], "elements": "O O Si O O O O Si Si O O Si O O O Si O O Si Si Si O O Si O O O Si O O Si Si O O O O O Si Si O O O Si Si O O Si O O Si O O O O O O O O O Si O Si Si O O O O Si Si O O Si Hf O O O Hf Hf O O O Hf O Hf O Hf Hf O O Hf Hf O O O O Hf O O O O Hf Hf O Hf Hf O O O O O O O O O Hf Hf Hf Hf O O O O O Hf O O Hf O O O O Hf O O O Hf Hf O O O Hf O O O O Li O O Dy Dy Dy O O Dy O O O Li Li Li", "tags": "1000101110101100011011011111001100111011010100010001010111100101000010001122121211112122222221222112121221121122111212221221111111121222112212211111111111111111", "positions_angstrom": [[7.205, 2.314, 9.603], [0.514, 7.755, 7.811], [7.578, 5.099, 5.85], [5.448, 2.96, 7.204], [6.362, 0.82, 13.968], [6.96, 9.418, 5.632], [8.313, 7.972, 10.584], [10.142, 2.671, 12.158], [3.092, 0.253, 9.392], [1.35, 4.02, 5.265], [3.729, 9.98, 12.582], [0.034, 3.964, 6.25], [2.054, 0.766, 10.513], [1.607, 8.217, 13.073], [3.249, 5.728, 5.496], [6.077, 6.374, 8.103], [7.47, 6.648, 5.276], [9.432, 6.352, 8.878], [5.48, 2.068, 13.276], [3.808, 7.034, 6.26], [7.985, 4.747, 12.255], [10.054, 8.418, 14.743], [5.039, 7.69, 5.431], [7.551, 9.149, 11.336], [1.995, 5.681, 12.567], [7.752, 10.435, 10.368], [4.816, 3.646, 9.561], [6.044, 3.042, 10.523], [6.71, 7.757, 7.536], [0.316, 5.029, 7.441], [7.771, 0.872, 9.081], [4.385, 9.103, 11.445], [4.504, 6.445, 7.634], [2.979, 3.756, 7.337], [7.788, 5.964, 13.294], [0.699, 9.214, 18.522], [8.906, 3.529, 12.85], [4.164, 3.02, 8.161], [8.309, 6.486, 9.983], [10.362, 2.994, 10.628], [4.05, 3.232, 5.013], [1.635, 5.948, 9.55], [5.555, 2.891, 5.598], [1.109, 8.786, 14.509], [9.461, 0.794, 8.444], [3.743, 1.508, 8.569], [9.966, 0.881, 6.914], [4.284, 9.821, 9.998], [0.534, 10.145, 6.602], [2.902, 4.169, 5.745], [2.411, 9.718, 8.341], [6.665, 6.275, 9.608], [6.595, 4.036, 5.085], [5.405, 1.992, 11.632], [0.008, 2.388, 6.638], [8.145, 9.356, 12.795], [5.976, 8.81, 11.672], [6.697, 4.211, 11.4], [3.602, 7.604, 11.414], [0.559, 6.25, 8.452], [9.084, 4.483, 5.684], [3.721, 7.883, 15.421], [1.488, 8.949, 7.255], [5.872, 3.516, 13.792], [8.576, 0.774, 6.104], [6.12, 1.372, 5.422], [6.996, 5.216, 7.385], [7.029, 0.372, 6.358], [2.741, 7.08, 12.748], [2.605, 8.134, 6.369], [6.599, 0.377, 7.983], [6.583, 7.89, 5.912], [2.085, 2.218, 17.113], [4.707, 9.167, 15.313], [6.982, 5.455, 22.978], [2.063, 0.207, 21.172], [4.432, 3.682, 18.905], [3.174, 8.954, 21.453], [8.867, 7.19, 17.152], [9.84, 3.705, 20.973], [6.447, 7.48, 18.269], [8.686, 6.771, 14.88], [8.308, 3.67, 17.497], [9.88, 3.723, 18.852], [4.54, 1.957, 22.942], [1.347, 4.499, 14.316], [0.588, 0.203, 22.559], [4.593, 0.208, 20.978], [9.789, 1.956, 22.933], [3.177, 1.956, 21.462], [8.424, 5.454, 21.45], [9.787, 5.459, 22.929], [6.984, 8.95, 22.978], [3.216, 1.925, 19.322], [1.731, 1.955, 22.986], [5.839, 0.201, 22.562], [4.591, 3.704, 20.978], [8.685, 0.319, 17.131], [7.586, 8.753, 15.394], [7.31, 3.702, 21.171], [4.525, 7.081, 18.666], [5.837, 7.202, 22.556], [4.131, 6.987, 16.712], [5.838, 3.703, 22.563], [8.426, 1.954, 21.455], [8.683, 5.459, 19.375], [3.475, 5.482, 19.377], [2.06, 3.705, 21.172], [6.047, 10.392, 17.521], [2.146, 8.266, 15.646], [9.838, 7.203, 20.966], [7.31, 0.203, 21.168], [1.145, 2.86, 15.609], [3.1, 4.8, 14.932], [7.314, 1.866, 17.702], [0.585, 3.704, 22.561], [5.004, 0.617, 15.551], [3.174, 5.456, 21.456], [1.73, 5.457, 22.98], [9.842, 0.208, 20.971], [8.601, 9.098, 19.236], [4.588, 7.202, 20.972], [6.983, 1.951, 22.982], [4.457, 0.348, 18.798], [8.588, 1.873, 19.378], [0.499, 1.976, 18.378], [9.979, 0.142, 18.85], [3.468, 0.705, 16.97], [3.51, 3.546, 17.184], [3.818, 8.931, 19.177], [5.77, 2.041, 18.995], [0.585, 7.204, 22.553], [5.679, 4.979, 18.077], [2.057, 7.205, 21.161], [4.54, 8.952, 22.928], [8.424, 8.953, 21.448], [7.503, 5.662, 17.694], [4.012, 1.689, 14.062], [7.308, 7.204, 21.16], [1.732, 8.951, 22.978], [7.594, 8.932, 17.346], [9.789, 8.955, 22.923], [4.538, 5.457, 22.933], [0.616, 5.097, 18.397], [8.86, 5.436, 11.075], [6.39, 9.122, 13.794], [7.104, 5.719, 15.788], [10.034, 1.115, 12.606], [5.082, 4.451, 15.539], [10.402, 7.161, 18.769], [9.133, -0.056, 14.26], [3.856, 7.152, 13.969], [1.11, 3.078, 12.869], [2.1, 0.928, 12.774], [1.038, 10.402, 14.449], [10.285, 5.65, 14.895], [5.962, 2.309, 16.298], [3.306, 6.388, 9.946], [0.891, 4.774, 10.892], [0.367, 1.454, 9.844]]}, "notes_on_the_results": {"known_limit": "Where our DFT code holds a lanthanide's 4f shell in the core, it uses pslibrary's PAW files with an added f projector. That projector was set by agreement with VASP, so a repeat in VASP isn't wholly independent. "}, "run_times": ["melt and quench of 2 cells with the learned potential PET-MAD, 64 runs (160 atoms): 2,082 to 7,195 s each on 4 vCPUs (AMD EPYC, Intel Xeon).", "r²SCAN relaxation in our DFT code, 128 runs (160 atoms): 103 to 866 s each on 16 vCPUs (AMD EPYC, Intel Xeon).", "HSE06 single point in our DFT code, 4 runs (160 atoms): 633 to 886 s each on 16 vCPUs (AMD EPYC, Intel Xeon)."]}